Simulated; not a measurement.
{"formula": "Cs3Rb2AgCl6", "space_group": "C2/m", "property": "relaxed structure and formation energy", "method": {"name": "r²SCAN+rVV10", "program": "dft"}, "notes": ["The hull is built from a list of measured and predicted phases of these elements, in the same method. Most of those were relaxed by a learned potential and then loosely by DFT, which in a few left the potential's cell as it was.", "In our tests the cohesive energies of 22 transition metals missed by 0.4 eV per atom on average, and a compound carries its elements' errors in proportion.", "A label such as Cs1 counts that element's sites, in the structure's order.", "The formation energy is relative to bcc Cs, bcc Rb, fcc Ag and Cl₂ molecules.", "Our list of phases has no other structure of this formula, so none was compared.", "r²SCAN+rVV10 puts Cu's and Ag's filled d levels too high, so such a compound's gap is typically 1 to 2 eV too narrow, and can close."], "caution": "Some of these results are doubtful; see the notes after them.", "values": {"formation_energy_eV_per_atom": -1.975, "energy_above_hull_meV_per_atom": 73, "cohesive_energy_eV_per_atom": 3.23, "band_gap_eV": 3.63, "gap_is_direct": true, "least_direct_gap_eV": 3.63, "density_g_per_cm3": 3.56, "volume_Å3_per_atom": 34.6, "magnetic_order": "none", "dimensions_of_bonding": 3, "is_polar": false, "nearest_neighbours_Å": {"Ag–Cl": 2.84, "Rb–Cl": 3.23, "Cs–Cl": 3.35}, "neighbours": {"Cs1": "6 Cl (4 at 3.35 and 2 at 3.51 Å) [CsCl₆ octahedron, angles 75 to 105°]", "Cs2": "6 Cl (2 at 3.36, 2 at 3.37 and 2 at 3.57 Å) [CsCl₆ octahedron, angles 77 to 100°]", "Rb": "6 Cl (4 at 3.23 and 2 at 3.24 Å) [RbCl₆ octahedron, angles 76 to 97°]", "Ag": "6 Cl (4 at 2.84 and 2 at 3.04 Å) [AgCl₆ octahedron]", "Cl1": "1 Ag at 3.04 Å, 2 Rb at 3.23 Å and 3 Cs (2 at 3.36 and 1 at 3.51 Å)", "Cl2": "1 Ag at 2.84 Å, 2 Rb at 3.23 and 3.24 Å and 3 Cs (1 at 3.35, 1 at 3.37 and 1 at 3.57 Å)"}, "lowest_mixture_of_other_formulas": [{"formula": "CsCl", "space_group": "Pm-3m", "share_of_atoms": 0.5, "formation_energy_eV_per_atom": -2.341, "structure_is_from": "the Materials Project"}, {"formula": "Rb2AgCl3", "space_group": "Pnma", "share_of_atoms": 0.5, "formation_energy_eV_per_atom": -1.755, "structure_is_from": "the Materials Project"}], "energy_above_that_mixture_meV_per_atom": 73}, "structure": {"cell": {"a": 7.991, "b": 13.648, "c": 8.069, "beta": 109.34}, "sites": [["Cs", "2a", 0, 0, 0], ["Cs", "4g", 0, 0.3234, 0], ["Rb", "4h", 0, 0.1636, 0.5], ["Ag", "2d", 0, 0.5, 0.5], ["Cl", "4i", 0.2678, 0, 0.7314], ["Cl", "8j", 0.2828, 0.1492, 0.291]], "relaxed_in": "r²SCAN+rVV10", "before_relaxation": {"source": "a calculated one from the Alexandria database", "space_group": "C2/m", "cell": {"a": 8.165, "b": 14.705, "c": 8.249, "beta": 107.68}, "sites": [["Cs", "2a", 0, 0, 0], ["Cs", "4g", 0, 0.3402, 0], ["Rb", "4h", 0, 0.1767, 0.5], ["Ag", "2d", 0, 0.5, 0.5], ["Cl", "4i", 0.2981, 0, 0.673], ["Cl", "8j", 0.2361, 0.1704, 0.2475]]}}, "notes_on_the_results": {"notes": ["DFT reaches this structure both by itself and after a learned potential has taken the relaxation's first steps. No distortion of lower symmetry was looked for, except any that an order of spins or orbitals brings, so the crystal may be unstable against one.", "The crystal's relaxation moved far from the starting structure.", "No moments survive from a start with parallel spins.", "The band gap is direct, at Γ."], "on_the_method": {"known_error": "On compounds with a large volume per atom in our tests, it missed measured formation enthalpies by 0.06 eV per atom and volumes by 1.7% on average. Its competing phases and elements may have used any of our builds. Put on one zero, their energies agreed within 0.13 meV per atom in nine of ten, but about one magnetic run in fifty ended in another state."}}, "run_times": {"relaxation_and_ground_state": ["The learned potential PET-MAD, first guess at the structure, which DFT may not use (12 atoms): 16 s on 4 vCPUs (AMD EPYC).", "r²SCAN+rVV10 single point, 2 runs (12 atoms, 3×3×3 k-mesh, spin-polarised): 20 to 22 s each on 4 vCPUs (Intel Xeon).", "r²SCAN+rVV10 single point (12 atoms, 96 k-points): 8 s on 16 vCPUs (Intel Xeon).", "r²SCAN+rVV10 relaxation, 3 runs (12 atoms): from 9 s (3×3×3 k-mesh, 2 steps) to 14 s (3×3×3 k-mesh, 6 steps) on 16 vCPUs (Intel Xeon), summing to 34 s.", "r²SCAN+rVV10 single point with band energies (12 atoms, 3×3×3 k-mesh, bands at 80 k-points): 13 s on 16 vCPUs (Intel Xeon).", "r²SCAN+rVV10 single point with band energies (12 atoms, 3×3×3 k-mesh, bands at 5 k-points): 9 s on 4 vCPUs (Intel Xeon).", "Together these used 19 vCPU-minutes."]}}